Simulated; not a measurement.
{"formula": "Ba2Pd5Ga4", "space_group": "Fmmm", "property": "Bader charges", "method": {"name": "r²SCAN, with Bader's analysis of the density", "program": "our DFT code", "known_error": "In our tests on over 100 crystals, our DFT code's and VASP's mean charges of an element differed by 0.01 e in the median, and by about 0.3 e at most, in perchlorates, where our DFT code's match a calculation with all the electrons."}, "notes": ["Sites are numbered by element in the order of the structure's list, and are given only where an element's atoms differ by 0.05 e or more.", "A Bader charge is not an oxidation state: in a salt it's usually smaller, and in an alloy it also counts how the atoms share the space.", "Our own script averages the atoms' charges, and gives any maximum of the density on a bond between two like atoms of a non-metal or metalloid to those atoms.", "Electrons between the atoms, as in an electride, count as an atom's unless the density has a maximum there."], "values": {"mean_charges_e": {"Ba": 1.29, "Pd": -0.69, "Ga": 0.22}, "charges_of_unlike_sites_e": {"Pd1": -0.68, "Pd2": -0.63, "Pd3": -0.76}, "mean_basin_volumes_Å3": {"Ba": 25.8, "Pd": 21.8, "Ga": 17.0}}, "structure": {"cell": {"a": 5.855, "b": 10.338, "c": 15.125}, "sites": [["Ba", "8i", 0, 0, 0.3653], ["Pd", "4a", 0, 0, 0], ["Pd", "8e", 0.25, 0.25, 0], ["Pd", "8f", 0.25, 0.25, 0.25], ["Ga", "16m", 0, 0.1632, 0.1271]], "relaxed_in": "r²SCAN", "starting_structure": "a calculated one from the Alexandria database"}, "ground_state": {"method": "r²SCAN", "program": "our DFT code", "energy_above_hull_meV_per_atom": 26, "magnetic_order": "none"}, "run_times": {"this_property": ["Our DFT code, r²SCAN single point with Bader charges (11 atoms, 480 k-points): 19 s on 16 vCPUs (AMD EPYC)."]}}